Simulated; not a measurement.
{"formula": "Zn3Mn6O16", "space_group": "P2_1", "property": "magnetic ground state among collinear orders", "method": {"name": "r²SCAN+U (U = 1.7 eV on Mn)", "program": "dft", "known_error": "On oxides and halides with a U in our tests, it told rightly whether a magnet has a net moment or is an antiferromagnet in 158 of 184, missed measured ordered moments by 0.3 μB on average, and gave an order to 10 of 11 that really have none. Its competing phases and elements may have used any of our builds. Put on one zero, their energies agreed within 0.13 meV per atom in nine of ten, but about one magnetic run in fifty ended in another state."}, "notes": ["The moments are spins alone, and a site's is that within a sphere whose radius is about 0.4 of its atom's shortest bond.", "A label such as Mn1 counts that element's sites, in the structure's order.", "In our tests on oxides, the gap in r²SCAN with a U missed measured ones by 0.5 eV on average, and was about as often too wide as too narrow."], "caution": "Some of these results are doubtful; see the notes after them.", "structure": {"cell": {"a": 8.176, "b": 8.146, "c": 8.16, "beta": 90.76}, "sites": [["Zn", "2a", 0.0069, 0, 0.2455], ["Zn", "2a", 0.2498, 0.2399, 0.0062], ["Zn", "2a", 0.2616, 0.7517, 0.507], ["Mn", "2a", 0.1238, 0.3701, 0.3759], ["Mn", "2a", 0.1293, 0.6179, 0.1272], ["Mn", "2a", 0.1256, 0.1209, 0.6289], ["Mn", "2a", 0.3734, 0.6189, 0.8802], ["Mn", "2a", 0.3759, 0.8651, 0.1239], ["Mn", "2a", 0.372, 0.3639, 0.6185], ["O", "2a", 0.0979, 0.1322, 0.8576], ["O", "2a", 0.1092, 0.8958, 0.6163], ["O", "2a", 0.1152, 0.6085, 0.3654], ["O", "2a", 0.1151, 0.1454, 0.3962], ["O", "2a", 0.1314, 0.3592, 0.6145], ["O", "2a", 0.1342, 0.3862, 0.1517], ["O", "2a", 0.1438, 0.6056, 0.9022], ["O", "2a", 0.153, 0.851, 0.1389], ["O", "2a", 0.3451, 0.1473, 0.6463], ["O", "2a", 0.3515, 0.3819, 0.4072], ["O", "2a", 0.3613, 0.6309, 0.1139], ["O", "2a", 0.3579, 0.5959, 0.6549], ["O", "2a", 0.3866, 0.38, 0.8663], ["O", "2a", 0.3889, 0.8393, 0.8988], ["O", "2a", 0.3959, 0.0923, 0.1159], ["O", "2a", 0.4052, 0.8579, 0.3575]], "relaxed_in": "r²SCAN+U (U = 1.7 eV on Mn)", "starting_structure": "a calculated one from the Materials Project"}, "values": {"magnetic_order": "ferromagnetic", "kind_of_order_is_decided_in_this_method": true, "net_moment_μB_per_formula_unit": 16.0, "magnetisation_T": 0.69, "site_moments_μB": {"Mn1": 2.54, "Mn2": 2.56, "Mn3": 2.5, "Mn4": 2.46, "Mn5": 2.5, "Mn6": 2.2, "O3": -0.03, "O5": -0.04, "O9": -0.24, "O10": -0.18, "O11": -0.06, "O12": -0.05, "O13": -0.07, "O14": -0.45}, "list_of_orders": [{"order": "parallel spins", "energy_meV_per_magnetic_atom": 0}, {"order": "spins opposed in none of the Mn1–Mn6 pairs at 2.82 Å, all of the Mn2–Mn5 pairs at 2.85 Å, all of the Mn1–Mn2 pairs at 2.86 Å, none of the Mn1–Mn3 pairs at 2.89 Å and none of the Mn4–Mn5 pairs at 2.91 Å", "energy_meV_per_magnetic_atom": 11.2}, {"order": "spins opposed in none of the Mn1–Mn6 pairs at 2.82 Å, none of the Mn2–Mn5 pairs at 2.85 Å, none of the Mn1–Mn2 pairs at 2.86 Å, half of the Mn1–Mn3 pairs at 2.89 Å and none of the Mn4–Mn5 pairs at 2.91 Å", "energy_meV_per_magnetic_atom": 11.6}, {"order": "spins opposed in all of the Mn1–Mn6 pairs at 2.82 Å, none of the Mn2–Mn5 pairs at 2.85 Å, none of the Mn1–Mn2 pairs at 2.86 Å, half of the Mn1–Mn3 pairs at 2.89 Å and none of the Mn4–Mn5 pairs at 2.91 Å", "energy_meV_per_magnetic_atom": 16.9}]}, "ground_state": {"method": "r²SCAN+U", "program": "dft", "energy_above_hull_meV_per_atom": 104}, "notes_on_the_results": {"notes": ["By their coarse meshes of k-points, the list's energies can be several meV off.", "This is the lowest state found from 56 collinear starts. The list's distances and energies, per Mn, are from rougher runs with fewer k-points, on the structure relaxed from parallel spins. The list leaves out further states, from +13.4 up.", "The electrons with a U may settle in several states, and this is the lowest that a search found in this cell."]}}